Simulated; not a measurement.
{"material": "amorphous Sb₃₂Ge₁₉Se₄₉", "family": "infrared chalcogenide glasses", "design": {"base": "Se", "second": "Sb", "second_percent": 32, "third": "Ge", "third_percent": 19, "fourth": null, "fourth_percent": 0}, "nominal_atomic_percent": {"Ge": 19.0, "Sb": 32.0, "Se": 49.0}, "method": "A learned potential (a NEP) cooled 6 melts of about 100 atoms (starting temperature 1200 K) at 0.7 K/ps, under 0.3 GPa, and another, PET-MAD, annealed them. r²SCAN+rVV10 then relaxed each glass's atoms and volume at 0 K. The melts were cooled under a load, which was chosen to bring six trial glasses near their measured densities. So fast a quench leaves more disorder than a real glass has, and the composition may really crystallise or unmix. VASP then calculated the cells in r²SCAN+rVV10 at one k-point, without spin. A cell counts as relaxed if no force is over 0.15 eV/Å. A learned potential proposes how the ions follow a strain or a field, and directions in which it slides are pinned. That can leave one cell's modulus a fifth too high. The moduli are Voigt's averages, an upper bound. Neighbours are counted within 0.4 Å of the sum of their covalent radii but not across four-membered rings, and their means are over the atoms. The mean bond length averages each kind of bond's median. The formation energy is from the elements' crystals and molecules, whose runs had their own cutoff and k-meshes, with no correction. The electrons' responses are plain r²SCAN's. The spectrum is of independent electrons on a finer mesh, with the empty bands raised by HSE06's shift. Tauc's line is fitted where α is 100,000 to 400,000 per cm. The index is at 1550 nm, from that spectrum alone. The index leaves out the defects' absorption, below the Tauc gap or under 0.25 eV in r²SCAN. A nearly gapless cell's index can be a fifth from the others'.", "check_against_measurements": {"summary": "Against measurements on chalcogenide films and glasses, this method's mean error, and its root-mean-square error in a change, were: density 3% low and 4% (32 cases, and 1 with no value); Young's modulus 14% low and 20% (32 cases); index 7% high and 11% (18 cases); dielectric constant κ 4% high and 24% (8 cases, and 2 with no value); Tauc gap 22% low and 29% (27 cases). Over amorphous materials of all sorts, they were 1% high and 2% for 50 bond lengths, and 1% high and 13% for 53 coordination numbers. Between like materials the Tauc gap did no better than predicting no change. There were too few cases to judge dielectric constant κ. No formation energy or thermal conductivity was compared.", "properties": {"density": {"bar": "met", "least_change_taken_as_resolved": "10%"}, "Young's modulus": {"bar": "missed, with an error in a change of 20%, against a bar of 13% and 44% for predicting no change", "least_change_taken_as_resolved": "22%"}, "refractive index": {"bar": "missed, with an error in a change of 11%, against a bar of 3.5% and 22% for predicting no change", "least_change_taken_as_resolved": "13%"}, "mean bond length": {"bar": "missed, with an error in a change of 2.7% among films, against a bar of 2% and 22% for predicting no change", "least_change_taken_as_resolved": "4%"}, "mean coordination number": {"bar": "missed, with an error in a change of 13% (15% among films), against a bar of 10% and 69% for predicting no change", "least_change_taken_as_resolved": "17%"}}, "failed": {"Tauc gap, between like materials": "an error in a change of 29%, against a bar of 9% and 24% for predicting no change"}}, "remarks": ["Tauc's line is fitted to the cells' mean r²SCAN spectrum of independent electrons, raised by that much, where α is 100,000 to 400,000 cm⁻¹."], "density_g_per_cm3": {"mean": 5.135, "standard_error": 0.039, "cells": 6}, "youngs_modulus_gpa": {"mean": 24.208, "standard_error": 1.463, "cells": 6}, "refractive_index": {"mean": 3.784, "standard_error": 0.107, "cells": 4}, "static_dielectric_constant": {"mean": 23.274, "standard_error": 1.333, "cells": 4}, "tauc_gap_ev": {"mean": 0.783, "standard_error": 0.086, "cells": 4}, "mean_coordination": {"mean": 2.773, "standard_error": 0.018, "cells": 6}, "mean_bond_length_angstrom": {"mean": 2.596, "standard_error": 0.006, "cells": 6}, "formation_energy_ev_per_atom": {"mean": -0.118, "standard_error": 0.003, "cells": 6}, "reuss_lower_bound_on_youngs_modulus_gpa": 21.756, "neighbours": {"Ge": {"Ge": {"number": 0.298, "median_distance_angstrom": 2.52}, "Sb": {"number": 0.684, "median_distance_angstrom": 2.71}, "Se": {"number": 2.746, "median_distance_angstrom": 2.408}}, "Sb": {"Ge": {"number": 0.406, "median_distance_angstrom": 2.71}, "Sb": {"number": 1.104, "median_distance_angstrom": 2.93}, "Se": {"number": 1.656, "median_distance_angstrom": 2.645}}, "Se": {"Ge": {"number": 1.065, "median_distance_angstrom": 2.408}, "Sb": {"number": 1.082, "median_distance_angstrom": 2.645}}}, "spectrum": {"note": "Near and below the gap it includes the defect states that so fast a quench leaves.", "photon_energy_ev": [0.3, 0.8, 1.3, 1.8, 2.3, 2.8, 3.3, 3.8], "epsilon_2": [0.0, 0.784, 4.273, 7.391, 10.089, 11.976, 12.71, 12.894]}, "notes_on_the_results": {"remarks": ["HSE06's highest filled and lowest empty levels at Γ, which may be a defect's, lie 0.64, 0.84, 1.28, 0.88 eV apart in the cells. It puts the six levels on each side of the gap 0.34 eV further apart, on average, than r²SCAN does.", "The cells' own indices are 3.875, 4.026, 3.528, 3.698, and those cells' mean density is 5.106 g/cm³.", "These cells' mean spectrum absorbs at the index's wavelength (α is about 8,000 cm⁻¹), so that figure is the real part."]}, "run_times": ["melt and quench on a learned NEP in LAMMPS, and an anneal on PET-MAD-S 1.6, 6 runs (100 atoms): 830 to 1,488 s each on 4 vCPUs (AMD EPYC, Intel Xeon).", "r²SCAN+rVV10 relaxation in VASP, 6 runs (100 atoms): 515 to 1,425 s each on 16 vCPUs (AMD EPYC, Intel Xeon).", "r²SCAN response to a field in VASP, 4 runs (100 atoms): 2,465 to 5,102 s each on 16 vCPUs (AMD EPYC).", "r²SCAN+rVV10 force constants in VASP, 4 runs (100 atoms): 376 to 771 s each on 16 vCPUs (AMD EPYC, Intel Xeon).", "r²SCAN+rVV10 elastic constants in VASP, 6 runs (100 atoms): 864 to 2,098 s each on 16 vCPUs (AMD EPYC, Intel Xeon).", "HSE06 levels in VASP, 4 runs (100 atoms): 181 to 367 s each on 16 vCPUs (AMD EPYC).", "r²SCAN optical spectrum in VASP, 4 runs (100 atoms): 564 to 809 s each on 16 vCPUs (AMD EPYC)."]}